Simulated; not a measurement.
{"formula": "GdZnInSe3", "space_group": "Cmcm", "property": "Bader charges", "method": {"name": "r²SCAN+rVV10, with Bader's analysis of the density", "program": "our DFT code", "known_error": "In our tests on over 100 crystals, our DFT code's and VASP's mean charges of an element differed by 0.01 e in the median, and by about 0.3 e at most, in perchlorates, where our DFT code's match a calculation with all the electrons."}, "notes": ["A Bader charge is not an oxidation state: in a salt it's usually smaller, and in an alloy it also counts how the atoms share the space.", "Our own script averages the atoms' charges, and gives any maximum of the density on a bond between two like atoms of a non-metal or metalloid to those atoms.", "The remaining notes are on the crystal's structure and ground state.", "The gap in r²SCAN+rVV10 is typically 20 to 30% too narrow, by our tests.", "r²SCAN+rVV10 can choose the wrong magnetic order, or give one to a crystal that really has none."], "structure": {"cell": {"a": 4.093, "b": 14.25, "c": 10.911}, "sites": [["Gd", "4a", 0, 0, 0], ["Zn", "4c", 0, 0.4624, 0.25], ["In", "4c", 0, 0.7511, 0.25], ["Se", "4c", 0, 0.0679, 0.25], ["Se", "8f", 0, 0.3666, 0.0653]], "relaxed_in": "r²SCAN+rVV10", "starting_structure": "a calculated one from the Open Quantum Materials Database"}, "values": {"mean_charges_e": {"Gd": 1.83, "Zn": 0.69, "In": 0.68, "Se": -1.07}, "mean_basin_volumes_Å3": {"Gd": 17.1, "Zn": 13.9, "In": 28.6, "Se": 33.2}}, "ground_state": {"method": "r²SCAN+rVV10", "program": "our DFT code", "energy_above_hull_meV_per_atom": 73, "magnetic_order": "antiferromagnetic"}, "run_times": {"this_property": ["Our DFT code, r²SCAN+rVV10 single point with Bader charges (24 atoms, 72 k-points, spin-polarised): 3.0 min on 16 vCPUs (Intel Xeon)."]}}